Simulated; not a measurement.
{"material": "amorphous B₄₀N₂₉C₂₆H₅ at 2.965 g/cm³", "nominal_atomic_percent": {"B": 40.0, "C": 26.0, "H": 5.0, "N": 29.0}, "how_its_cells_were_made": "Learned potentials (NEPs) cooled 6 melts of about 104 atoms (starting temperature 4000 K) at 8.8 to 140 K/ps, at the stated density. Of several coolings of each, the amorphous one of lowest energy was annealed by the learned potential PET-MAD. The amorphous ones were 6 from NEP89. VASP, in r²SCAN+rVV10 without spin, then relaxed each glass's atoms at 0 K. Springs hindered gas molecules from forming while it was hot. The density is an input. So fast a quench leaves far more dangling bonds than a real film has, and the composition may really crystallise or unmix.", "cell": "Number 2 of 6. One cell's values scatter about the glass's.", "atoms_in_the_cell": {"B": 41, "C": 27, "H": 5, "N": 30}, "structure": {"method": "A learned potential's quench, last relaxed in r²SCAN+rVV10 by our DFT code.", "cubic_cell_side_angstrom": 8.742, "positions_angstrom": {"B": [[1.99, 1.77, 7.69], [4.21, 4.91, 4.86], [7.86, 2.76, 4.74], [6.81, 7.5, 3.08], [3.19, 7.86, 0.23], [8.72, 4.77, 0.91], [1.6, 5.33, 3.27], [1.29, 7.64, 4.42], [5.56, 5.24, 2.99], [6.98, 5.56, 4.98], [7.6, 2.46, 1.13], [0.82, 1.29, 1.02], [7.79, 6.75, 0.21], [5.67, 1.24, 5.66], [5.71, 3.56, 6.3], [8.51, 0.85, 3.15], [4.93, 2.63, 4.51], [6.28, 8.14, 7.34], [3.3, 2.49, 5.72], [1.02, 7.82, 0.5], [4.09, 0.62, 7.37], [0.51, 3.17, 2.71], [4.32, 0.93, 1.2], [8.38, 6.39, 2.81], [3.48, 0.08, 4.84], [4.07, 5.1, 0.48], [7.56, 4.45, 7.55], [2.05, 3.49, 0.74], [1.68, 5.86, 5.5], [1.09, 1.16, 5.36], [8.53, 0.68, 7.53], [7.36, 0.09, 0.93], [4.32, 7.41, 2.71], [6.38, 4.17, 8.67], [8.52, 7.14, 6.64], [5.85, 6.68, 0.8], [7.41, 0.02, 5.21], [5.49, 7.07, 4.83], [3.89, 7.01, 6.36], [6.37, 1.81, 7.92], [4.07, 3.01, 8.07]], "C": [[0.66, 3.53, 5.37], [7.84, 3.75, 3.48], [1.74, 7.7, 1.92], [3.19, 5.73, 5.83], [1.34, 0.9, 3.27], [1.13, 6.92, 3.1], [5.79, 5.79, 7.14], [5.52, 2.81, 2.34], [6.59, 3.9, 2.51], [1.92, 8.17, 6.89], [1.75, 2.38, 3.51], [3.29, 8.37, 6.41], [0.8, 4.9, 4.65], [3.15, 7.28, 1.62], [5.53, 1.73, 1.51], [3.37, 5.84, 1.59], [7.57, 8.54, 2.45], [8.14, 5.19, 4.01], [1.88, 0.51, 2.0], [3.02, 5.19, 2.73], [4.3, 3.08, 3.07], [1.78, 2.55, 5.04], [5.44, 5.54, 8.56], [3.17, 1.19, 2.06], [6.66, 4.97, 6.39], [0.19, 4.96, 8.04], [3.09, 2.3, 2.83]], "H": [[6.19, 0.47, 4.87], [1.18, 4.79, 7.62], [0.65, 3.68, 6.43], [7.98, 2.45, 6.63], [3.13, 5.04, 6.69]], "N": [[3.36, 3.9, 0.17], [7.67, 8.34, 6.66], [1.18, 0.74, 6.87], [4.06, 0.15, 0.01], [1.99, 7.59, 8.19], [8.31, 1.13, 4.71], [0.02, 0.2, 0.22], [5.6, 0.74, 7.09], [8.44, 6.31, 7.76], [8.61, 2.01, 1.99], [5.56, 5.6, 4.45], [4.1, 4.51, 3.27], [6.9, 7.46, 4.58], [7.8, 1.99, 7.52], [1.11, 4.18, 1.71], [6.65, 1.45, 0.67], [5.66, 6.68, 2.28], [6.63, 7.73, 0.11], [4.37, 3.61, 5.53], [7.23, 3.86, 1.12], [4.33, 7.77, 4.09], [6.34, 2.58, 5.3], [4.26, 1.39, 5.02], [1.51, 2.29, 0.13], [1.06, 7.2, 5.89], [5.53, 3.1, 7.84], [3.33, 2.06, 7.24], [5.38, 7.01, 6.58], [1.91, 0.2, 4.43], [8.22, 6.09, 1.36]]}}, "density": {"method": "It's an input.", "g_per_cm3": 2.96}, "pressure": {"method": "The static pressure at that density, in r²SCAN+rVV10 by our DFT code.", "known_error": "It was within 1.5 GPa of VASP's in 19 films. It depends on the quench, and isn't a prediction of a deposited film's stress.", "caution": "Some of these results are doubtful; see the notes after them.", "gpa": 14.9, "notes_on_the_results": {"caution": ["At this density the quenched network is strongly compressed, so the values below aren't those of a film that is free of stress."]}}, "thermal_conductivity": {"method": "Calculated by the harmonic theory of Allen and Feldman, in r²SCAN+rVV10 without spin, by our plane-wave PAW DFT code. That relaxed the cell's atoms again at its volume, to 0.003 eV/Å, and found its force constants by perturbation theory, at 500 eV and the k-point (¼, ¼, ¼). They were interpolated to 4×4×4 wavevectors, with the long-ranged forces of the Born charges. A mode's diffusivity sums its couplings to the others by the heat flux, and we gave that sum's delta function a Gaussian's standard deviation of 2.7 meV, which is four spacings of the lower half of the modes. The modes have Bose–Einstein statistics, and the structure is frozen at every temperature. Anharmonicity, the long free paths of sound waves, any electrons' heat and a film's interfaces are left out.", "known_error": "It failed its check, and can read far too low. For 17 films of silicon nitride, silicon and carbon at room temperature, it gave a median 0.7 of the measured value, and 0.4 to 1.0 for eight in ten. It told them apart no better than one constant does. Hydrogenated silicon came out at a third of the measured value, and a bulk diamond-like carbon at under a tenth. Three carbon films read 0.8 to 1.5 at room temperature, and 0.4 to 0.9 at 100 K.", "cautions": ["Some of these results are doubtful; see the notes after them."], "at_300_k_w_per_m_k": 1.97, "along_x_y_and_z_at_300_k_w_per_m_k": [1.97, 1.85, 2.08], "by_temperature_w_per_m_k": {"100 K": 0.443, "150 K": 0.841, "200 K": 1.26, "250 K": 1.64, "300 K": 1.97, "400 K": 2.46, "500 K": 2.78, "600 K": 2.99}, "notes_on_the_results": {"cautions": ["In this cell, halving or doubling the Gaussian changes the value at 100 K by 34%."]}}, "dielectric_response": {"method": "Perturbation theory in r²SCAN+rVV10 by our DFT code, on a shifted 2×2×2 mesh, with the ions' part from the harmonic modes at Γ. One soft mode can dominate that part in a cell.", "known_error": "These weren't checked against measurements, and defect levels in a quenched cell's gap can inflate them. In 16 cells the electronic constant was a median 7% above that of a method in VASP, and the static one 11%.", "electronic_dielectric_constant": 6.44, "static_dielectric_constant": 11.2, "mean_born_charges_e": {"B": 1.85, "C": -0.5, "H": 0.04, "N": -2.08}}, "run_times": ["r²SCAN+rVV10 relaxation, perturbation theory with a field and Allen–Feldman sums in our DFT code (103 atoms): 396 s on 16 vCPUs (AMD EPYC)."]}